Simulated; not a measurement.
{"property": "XPS core-level shifts at a defect", "host": "monoclinic HfO₂", "formula": "HfO2", "space_group": "P2_1/c", "defect": "Sc on a site of Hf next to Ti on a site of Hf", "symbol": "Sc_Hf–Ti_Hf(-1)", "charge": -1, "series": ["Core-level shifts of Sc in monoclinic HfO₂", "Core-level shifts of Ti in monoclinic HfO₂", "Core-level shifts of the host's atoms around a guest on a site of Hf next to Ti on a site of Hf in monoclinic HfO₂"], "method": "Every value is calculated by DFT, and not measured, in the plane-wave PAW program VASP 6.6.1. The cell has 144 sites, on a lattice from r²SCAN in our DFT code, with one mean-value k-point, a cutoff of 410 eV and the PAW files Hf_sv_GW, O, Sc_sv and Ti_sv. The start is the lowest state of this charge in an earlier search of many sites, shapes and spins, in r²SCAN and HSE06. Its relaxation is in the meta-GGA r²SCAN, as a closed shell. That state's bonds, charges and core levels are used to choose at most three atoms, within 5.5 Å of the defect. On that structure, r²SCAN, the screened hybrid HSE06 and the GGA PBEsol give each one's binding energy as the difference of two total energies (ΔSCF), without and with a whole core hole. Its electron leaves the cell, the valence electrons relax, and the atoms and the other core electrons are held. The hole has no spin, and there is no spin–orbit coupling. Such an energy holds a constant of the PAW file, so only its shift is given, from a reference in the same supercell. Our own code aligns each cell with the perfect one by its far atoms' core levels, and takes out the potential of a charged defect's images, as Kumagai and Oba's point charges (Phys. Rev. B 89, 195205) in the crystal's calculated static permittivity. Bader charges are from critic2, with the smooth valence density summed in the whole density's basins, so they can differ from all-electron ones. The warm-ups start from neutral atoms' density, which in a charged cell draws a harmless warning from VASP's mixer (BRMIX).", "definitions": "A positive shift is to a higher binding energy. It's that between two peaks of one sample, with one Fermi level, in the limit of few defects. A defect that moves the Fermi level also moves all the peaks together, which isn't counted. A charged defect's own potential is counted, with no screening by free carriers or by a nearby defect of the other sign. The initial-state part is from the Kohn–Sham core level in the ground state, and the screening part is the rest, which is negative where the electrons screen the hole better than at the reference. The final state is the one that an SCF with a closed shell reached, and there are no satellites, widths or intensities. Few atoms lie beside a dilute defect, so a shift doesn't show that its peak could be seen. A small v is a vacancy.", "lab_check": "This method missed its lab check, whose mark was a mean miss of 25%. On 36 shifts of a host's atom with one or two known bonds changed, r²SCAN's mean miss was 0.63 eV, or 56% of the measured shifts' mean size (59% in HSE06 and 52% in PBEsol). Of the 34 that were measured at 0.3 eV or more, it gave 33 the right sign and 1 almost no shift, but it gave the smaller shift of Si–H in silicon the wrong sign. All are lines of O, C, Si, Ge or As, so no metal's line was checked, and none was measured at a lone defect in a bulk crystal. They are of the same bond at a surface, at an interface or in a film, where its strain, screening and charge differ. Our shift was too large in 13 of the 14 where our defect was charged (mostly O–H), and too small in 15 of the 22 where it was neutral. On 6 shifts between two forms of a guest, mostly in heavily doped or implanted samples, r²SCAN's mean miss was 2.55 eV (89%), with every sign right. Most of that miss is from two shifts in SiO₂ between forms of opposite charge, which it made about 2.5 times too large.", "known_error": "In our tests in r²SCAN, a cell about twice as large moved 35 shifts at 16 charged defects by a mean 0.02 eV (1.5% of their mean size) and at most 0.08, and 12 shifts at 6 neutral ones by a mean 0.04 eV (6%) and at most 0.15, at a deep defect in silicon. A cutoff of 600 eV with harder PAW files for the light elements moved 20 shifts by a mean 0.01 eV (0.7%). Like atoms' core levels in the perfect cells differ by up to 0.04 eV, and mostly by under 0.01, so a shift of under 0.1 eV means little. Searching 61 defects again, with three times the random moves, found a lower state at 7 of their 183 stable charges (4%).", "lines": [{"line": "Sc 2p", "atom": "Sc1", "which": "the defect's own Sc", "neighbours_in_r²SCAN": "7 O at 2.06 to 2.31 Å", "Bader_charge_in_r²SCAN_e": 2.11, "against": "the line of Sc_Hf(-1) in the same crystal", "shift_eV": {"HSE06": 0.15, "PBEsol": 0.12}, "agreement_between_methods": "The three methods don't settle the sign, as at least one is within 0.1 eV of zero. They span 0.05 eV, or 41% of their mean size.", "parts_in_r²SCAN_eV": {"initial_state": 0.18}, "alignment_and_images_included_in_r²SCAN_eV": -0.03, "reference_sites_in_r²SCAN": [{"neighbours": "7 O at 2.06 to 2.32 Å", "Bader_charge_e": 2.11}]}, {"line": "Ti 2p", "atom": "Ti2", "which": "the defect's own Ti", "neighbours_in_r²SCAN": "7 O at 1.83 to 2.34 Å", "Bader_charge_in_r²SCAN_e": 2.3, "against": "the line of Ti_Hf(0) in the same crystal", "shift_eV": {"r²SCAN": -0.3, "HSE06": -0.32, "PBEsol": -0.29}, "agreement_between_methods": "The three methods agree on the sign. They span 0.03 eV, or 10% of their mean size.", "parts_in_r²SCAN_eV": {"initial_state": -0.36, "screening": 0.06}, "alignment_and_images_included_in_r²SCAN_eV": -0.23, "reference_sites_in_r²SCAN": [{"neighbours": "7 O at 1.89 to 2.31 Å", "Bader_charge_e": 2.32}]}, {"line": "O 1s", "atom": "O3", "which": "the O whose bonds the defect changes most, or one of several such, which is on or near a site of its own, 1.8 Å from the nearest part of the defect", "neighbours_in_r²SCAN": "1 Ti at 1.83 Å, 1 Sc at 2.15 Å and 1 Hf at 2.16 Å", "Bader_charge_in_r²SCAN_e": -1.2, "against": "the line of O on the same kind of site in the perfect crystal", "shift_eV": {"r²SCAN": -0.25, "HSE06": -0.23, "PBEsol": -0.25}, "shift_from_the_mean_line_of_all_its_sites_eV": {"r²SCAN": -0.49, "HSE06": -0.49, "PBEsol": -0.49}, "agreement_between_methods": "The three methods agree on the sign. They span 0.02 eV, or 8% of their mean size.", "parts_in_r²SCAN_eV": {"initial_state": 0.13, "screening": -0.38}, "alignment_and_images_included_in_r²SCAN_eV": -0.28, "reference_sites_in_r²SCAN": [{"share": 0.5, "neighbours": "4 Hf at 2.14 to 2.25 Å", "Bader_charge_e": -1.35, "shift_from_the_mean_eV": 0.24}, {"is_this_atom's": true, "share": 0.5, "neighbours": "3 Hf at 2.04 to 2.14 Å", "Bader_charge_e": -1.29, "shift_from_the_mean_eV": -0.24}]}], "structure_in_r²SCAN": {"shape": "One Sc lies on a 7-fold site of Hf, with 7 O at 2.06 to 2.31 Å. One Ti lies on a 7-fold site of Hf, with 7 O at 1.83 to 2.34 Å. Those two atoms are 3.80 Å apart.", "largest_force_eV_per_Å": 0.02, "triplet_above_the_closed_shell_at_this_structure_and_k_point_eV": 3.79, "nearest_and_most_shifted_atoms": {"columns": "atom, x, y and z (Å from the defect's middle), Bader charge (e), and initial-state shift (eV; Hf 4f, O 1s, Sc 2p and Ti 2p) from its own site in the perfect crystal, or for one of the defect's own atoms from its reference", "rows": ["Sc1 -1.396 1.266 0.222 +2.11 +0.18", "Ti2 1.396 -1.266 -0.222 +2.30 -0.36", "O3 0.382 0.089 0.486 -1.20 +0.13", "O4 -0.162 -2.382 -0.481 -1.24 +0.06", "O5 0.759 -0.678 -2.056 -1.25 +0.01", "O6 -0.218 2.779 -0.519 -1.29 -0.46", "O7 2.107 -2.714 1.146 -1.33 -0.21", "O8 3.006 -0.238 -1.152 -1.33 -0.18", "O9 -0.628 1.926 2.104 -1.29 -0.36", "O10 -2.064 -0.217 -1.209 -1.35 -0.40", "O11 -2.998 2.402 1.218 -1.36 -0.40", "O12 -2.513 -0.301 1.434 -1.35 -0.34", "O13 -2.575 2.343 -1.440 -1.35 -0.39", "O14 2.662 -0.241 1.443 -1.33 -0.35", "O15 2.577 -2.889 -1.432 -1.33 -0.34", "Hf16 -0.969 -1.733 -2.377 +2.65 -0.15"]}, "references": {"Sc_Hf(-1)": "One Sc lies on a 7-fold site of Hf, with 7 O at 2.06 to 2.32 Å.", "Ti_Hf(0)": "One Ti lies on a 7-fold site of Hf, with 7 O at 1.89 to 2.31 Å."}, "primitive_cell_Å": ["5.1136 0.0000 -0.0068", "0.0000 5.1816 0.0000", "-0.8647 0.0000 5.2237"], "supercell_matrix": [[-1, 2, -1], [1, 2, 1], [2, -1, -1]], "nearest_image_Å": 12.4}, "run_times": ["r²SCAN relaxation in VASP, with core levels and a triplet's single point, 3 runs (144 atoms): 692 to 881 s each on 16 vCPUs (AMD EPYC, Intel Xeon).", "r²SCAN relaxation of the perfect cell in VASP, with core levels and Bader charges (144 atoms): 341 s on 16 vCPUs (AMD EPYC).", "r²SCAN single point in VASP, and its Bader charges in critic2, 4 runs (144 atoms): 252 to 400 s each on 16 vCPUs (AMD EPYC, Intel Xeon).", "r²SCAN single points without a core hole and with each, in VASP, from a semilocal warm-up, 4 runs (144 atoms): 468 to 1,168 s each on 16 vCPUs (AMD EPYC).", "HSE06 single point without a core hole, in VASP, from a semilocal warm-up, 4 runs (144 atoms): 1,096 to 2,131 s each on 16 vCPUs (AMD EPYC, Intel Xeon).", "HSE06 single point with a core hole, in VASP, from a semilocal warm-up, 7 runs (144 atoms): 1,254 to 13,012 s each on 16 vCPUs (AMD EPYC, Intel Xeon).", "PBEsol single points without a core hole and with each, in VASP, from a semilocal warm-up, 4 runs (144 atoms): 549 to 1,223 s each on 16 vCPUs (AMD EPYC).", "PBEsol single point without a core hole, in VASP, from a semilocal warm-up (144 atoms): 222 s on 16 vCPUs (AMD EPYC)."]}